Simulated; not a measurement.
{"formula": "Na3Sr3GaP4", "space_group": "P6_3mc", "property": "phonon spectrum", "method": {"name": "harmonic phonons by finite displacements in r²SCAN+rVV10", "program": "The DFT code for the forces and phonopy 4.13 for the interpolation, with our own scripts for the force constants and sums", "known_error": "In our tests of r²SCAN on insulators without moments, the highest optical frequency at Γ, without any longitudinal shift, was typically 1.3% from the measured one (91 crystals) and the entropy at 298 K 1.2% (62), with nine in ten within about 6 and 4%, but one soft polar mode was 30% too low."}, "notes": ["The force constants are from frozen waves at 4 distinct wavevectors, on a superlattice that is at least 14 Å across.", "The LO–TO splitting is from Born charges and ε∞ found by perturbation theory with r²SCAN.", "The optical frequencies at Γ are without the shift of the longitudinal modes.", "The sums over the modes are given whether or not the crystal survives to each temperature, and leave out anharmonicity and thermal expansion.", "An instability between the calculated wavevectors could be missed, as could a weak one to a uniform strain.", "The Debye temperature is that of a Debye spectrum with the same mean frequency, and can lie far from the usual one, which rests on the sound waves.", "The dispersion's lines are in the reciprocal axes of the conventional cell, and run from Γ up to the wave that doubles the primitive cell. A point with * is interpolated, which is least sure for the lowest branches, and can make a real mode imaginary. At ζ = 0 the longitudinal modes have their shift for that direction."], "caution": "The crystal's structure or ground state is in some doubt; see the notes after the results.", "values": {"has_imaginary_modes": false, "highest_frequency_cm-1": 329, "optical_frequencies_at_gamma_cm-1": [72, 72, 78, 78, 82, 82, 88, 92, 95, 95, 96, 101, 101, 105, 109, 109, 117, 118, 129, 129, 132, 132, 136, 140, 141, 141, 149, 149, 150, 150, 159, 159, 162, 162, 162, 165, 167, 177, 184, 196, 197, 197, 198, 198, 212, 217, 217, 218, 218, 235, 236, 238, 238, 254, 254, 262, 266, 290, 290, 303, 303, 306, 308], "highest_longitudinal_frequency_at_gamma_cm-1": 329, "frequencies_at_zone_boundary_cm-1": {"M": [44, 46, 61, 64, 73, 74, 76, 78, 84, 84, 87, 90, 95, 96, 97, 99, 110, 111, 112, 116, 126, 127, 129, 132, 134, 138, 138, 140, 143, 146, 152, 153, 155, 158, 160, 164, 167, 169, 173, 176, 181, 187, 194, 194, 195, 201, 203, 203, 207, 209, 210, 211, 228, 232, 243, 254, 255, 265, 267, 270, 291, 294, 301, 312, 316, 325], "A": [54, 54, 54, 54, 78, 78, 78, 78, 91, 91, 94, 94, 103, 103, 103, 103, 106, 106, 112, 112, 112, 112, 122, 122, 132, 132, 132, 132, 141, 141, 146, 146, 146, 146, 164, 164, 164, 164, 165, 165, 182, 182, 200, 200, 200, 200, 224, 224, 224, 224, 227, 227, 235, 235, 242, 242, 242, 242, 281, 281, 296, 296, 296, 296, 309, 309], "L": [64, 64, 67, 67, 73, 73, 76, 76, 83, 83, 83, 83, 95, 95, 104, 104, 115, 115, 117, 117, 120, 120, 128, 128, 134, 134, 136, 136, 144, 144, 149, 149, 153, 153, 157, 157, 162, 162, 177, 177, 183, 183, 194, 194, 195, 195, 208, 208, 214, 214, 218, 218, 231, 231, 250, 250, 254, 254, 271, 271, 296, 296, 307, 307, 313, 313]}, "dispersion_cm-1": {"(ζ, 0, 0)": {"ζ = 0": [0, 0, 0, 72, 72, 78, 78, 82, 82, 88, 92, 95, 95, 96, 101, 101, 105, 109, 110, 117, 118, 129, 129, 132, 133, 136, 139, 141, 147, 149, 149, 150, 157, 159, 159, 162, 162, 165, 167, 169, 177, 184, 196, 197, 197, 198, 200, 212, 217, 217, 218, 224, 235, 236, 238, 255, 255, 262, 262, 266, 290, 290, 303, 306, 308, 329], "ζ = 1/4*": [28, 29, 48, 68, 71, 75, 78, 79, 82, 83, 88, 89, 95, 98, 100, 106, 107, 111, 111, 115, 122, 127, 130, 131, 136, 137, 137, 140, 146, 146, 150, 153, 158, 158, 161, 162, 164, 168, 171, 174, 176, 180, 193, 195, 197, 200, 203, 207, 209, 214, 218, 220, 228, 234, 241, 253, 258, 261, 266, 268, 291, 292, 302, 309, 312, 327], "ζ = 1/2": [44, 46, 61, 64, 73, 74, 76, 78, 84, 84, 87, 90, 95, 96, 97, 99, 110, 111, 112, 116, 126, 127, 129, 132, 134, 138, 138, 140, 143, 146, 152, 153, 155, 158, 160, 164, 167, 169, 173, 176, 181, 187, 194, 194, 195, 201, 203, 203, 207, 209, 210, 211, 228, 232, 243, 254, 255, 265, 267, 270, 291, 294, 301, 312, 316, 325]}, "(ζ, ζ, 0)": {"ζ = 0": [0, 0, 0, 72, 72, 78, 78, 82, 82, 88, 92, 95, 95, 96, 101, 101, 105, 109, 110, 117, 118, 129, 129, 132, 133, 136, 139, 141, 147, 149, 149, 150, 157, 159, 159, 162, 162, 165, 167, 169, 177, 184, 196, 197, 197, 198, 200, 212, 217, 217, 218, 224, 235, 236, 238, 255, 255, 262, 262, 266, 290, 290, 303, 306, 308, 329], "ζ = 1/3*": [54, 54, 60, 66, 66, 69, 76, 76, 84, 84, 88, 93, 95, 95, 98, 99, 99, 112, 119, 119, 123, 127, 127, 134, 134, 140, 140, 140, 144, 144, 152, 155, 155, 161, 161, 162, 166, 168, 168, 176, 181, 191, 191, 194, 194, 197, 205, 205, 206, 208, 215, 215, 224, 224, 244, 257, 257, 261, 270, 270, 293, 296, 296, 314, 314, 326], "ζ = 1/2": [44, 46, 61, 64, 73, 74, 76, 78, 84, 84, 87, 90, 95, 96, 97, 99, 110, 111, 112, 116, 126, 127, 129, 132, 134, 138, 138, 140, 143, 146, 152, 153, 155, 158, 160, 164, 167, 169, 173, 176, 181, 187, 194, 194, 195, 201, 203, 203, 207, 209, 210, 211, 228, 232, 243, 254, 255, 265, 267, 270, 291, 294, 301, 312, 316, 325]}, "(0, 0, ζ)": {"ζ = 0": [0, 0, 0, 72, 72, 78, 78, 82, 82, 88, 92, 95, 95, 96, 101, 101, 108, 109, 109, 117, 119, 129, 129, 132, 132, 137, 139, 141, 141, 149, 149, 150, 150, 159, 159, 162, 162, 162, 167, 167, 177, 184, 197, 197, 198, 198, 212, 217, 217, 218, 218, 235, 236, 238, 238, 240, 255, 255, 266, 290, 290, 294, 303, 303, 306, 314], "ζ = 1/4*": [31, 31, 58, 71, 71, 76, 76, 79, 79, 89, 92, 94, 98, 98, 103, 103, 103, 108, 108, 116, 117, 125, 125, 130, 130, 135, 139, 139, 139, 146, 146, 148, 148, 162, 162, 163, 163, 163, 166, 166, 174, 181, 198, 198, 200, 200, 218, 220, 220, 222, 222, 235, 235, 236, 237, 237, 251, 251, 271, 290, 292, 292, 301, 301, 307, 312], "ζ = 1/2": [54, 54, 54, 54, 78, 78, 78, 78, 91, 91, 94, 94, 103, 103, 103, 103, 106, 106, 112, 112, 112, 112, 122, 122, 132, 132, 132, 132, 141, 141, 146, 146, 146, 146, 164, 164, 164, 164, 165, 165, 182, 182, 200, 200, 200, 200, 224, 224, 224, 224, 227, 227, 235, 235, 242, 242, 242, 242, 281, 281, 296, 296, 296, 296, 309, 309]}}, "density_of_states": {"bin_width_cm-1": 20, "percent_of_modes": [0, 1, 2, 9, 10, 8, 11, 10, 10, 7, 9, 4, 5, 3, 4, 5, 1]}, "mean_frequency_cm-1": 165, "mean_frequency_by_element_cm-1": {"Na": 150, "Sr": 113, "Ga": 166, "P": 217}, "debye_temperature_of_the_mean_frequency_K": 317, "widest_gap_cm-1": 0, "zero_point_energy_meV_per_atom": 30.8, "vibrational_free_energy_meV_per_atom": {"50 K": 30, "100 K": 26, "200 K": 7, "298 K": -23, "600 K": -158, "1000 K": -397}, "vibrational_entropy_J_per_K_mol_atoms": {"50 K": 3.4, "100 K": 11.5, "200 K": 24.9, "298 K": 33.9, "600 K": 50.8, "1000 K": 63.4}, "isochoric_heat_capacity_J_per_K_mol_atoms": {"50 K": 7.4, "100 K": 15.9, "200 K": 21.9, "298 K": 23.5, "600 K": 24.6, "1000 K": 24.8}, "isochoric_specific_heat_at_298_K_J_per_g_K": 0.491, "mean_on_site_force_constant_N_per_m": {"Na": 35, "Sr": 76, "Ga": 136, "P": 93}, "rms_displacement_along_one_axis_at_298_K_Å": {"Na": 0.154, "Sr": 0.103, "Ga": 0.091, "P": 0.098}, "rms_displacement_along_one_axis_at_0_K_Å": {"Na": 0.076, "Sr": 0.045, "Ga": 0.043, "P": 0.054}, "rms_displacement_by_axis_at_298_K_Å": {"Na": {"c": 0.168, "perpendicular to c": 0.146}, "Sr": {"c": 0.097, "perpendicular to c": 0.107}, "Ga": {"c": 0.098, "perpendicular to c": 0.088}, "P": {"c": 0.099, "perpendicular to c": 0.097}}}, "structure": {"cell": {"a": 9.335, "c": 7.356}, "sites": [["Na", "6c", 0.1342, 0.8658, 0], ["Sr", "6c", 0.4775, 0.5225, 0.3311], ["Ga", "2b", "1/3", "2/3", 0.7061], ["P", "2b", "1/3", "2/3", 0.0445], ["P", "6c", 0.1904, 0.8096, 0.6117]], "relaxed_in": "r²SCAN+rVV10", "starting_structure": "a measured one from the Crystallography Open Database"}, "ground_state": {"method": "r²SCAN+rVV10", "program": "dft", "energy_above_hull_meV_per_atom": 0, "magnetic_order": "none"}, "notes_on_the_results": {"notes": ["The zone's boundary is listed only where a wave doubles the cell. The softest mode there has 55% of its kinetic energy on Sr, 22% on P and 17% on Ga, and moves the atoms mostly perpendicular to c. Sr moves furthest.", "The spectrum has no gap wider than 6 cm⁻¹.", "The remaining notes are on the crystal's structure and ground state.", "At its size, the gap in r²SCAN+rVV10 is typically 20 to 40% too narrow, by our tests, and can be under half the real one."]}, "run_times": {"this_property": ["r²SCAN+rVV10 single point (22 atoms, 72 k-points): 50 s on 4 vCPUs (AMD EPYC).", "r²SCAN+rVV10 single point, 62 runs: from 21 s (22 atoms, 72 k-points) to 80 s (44 atoms, 36 k-points) on 16 vCPUs, summing to 43 min.", "r²SCAN DFPT permittivity and Born charges with their ground state (22 atoms, 80 k-points, further k-points of its own for the field's response): 71 s on 16 vCPUs (AMD EPYC).", "phonopy, phonon spectrum and thermal properties from given force constants (22 atoms): 4 s on 4 vCPUs (AMD EPYC).", "phonopy, phonon density of states from given force constants (22 atoms): 3 s on 4 vCPUs (AMD EPYC).", "phonopy, phonon dispersion from given force constants (22 atoms): 2 s on 4 vCPUs (AMD EPYC).", "Together these used 12 vCPU-hours."]}}